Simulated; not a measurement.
{"formula": "SnH6C2OSF2", "space_group": "P-1", "property": "electric field gradients and quadrupole couplings", "method": {"name": "r²SCAN+rVV10", "program": "dft", "known_error": "In our tests on 74 crystals, 83 quadrupole couplings of various elements lay typically 10% from the measured ones, and within 25% four times in five, though small ones can be far off."}, "notes": ["The gradients are for atoms at rest. Vzz is the tensor's principal value of largest size. A coupling is the size of eQVzz/h, for the isotope's tabulated quadrupole moment Q (Stone, IAEA, INDC(NDS)-0833, 2021). A site's number counts its element's sites in the structure's order.", "Spin–orbit coupling is left out, which can move the gradients at and beside Sn. In our tests it moved some heavy elements' by next to nothing, and Bi's in Bi₂Se₃ by over half.", "Our tests had no ²H. Where water or a CH₃, NH₃ or NH₄ group turns, a measured coupling is an average, and can be far smaller.", "The remaining notes are on the crystal's structure and ground state.", "In a crystal of molecules, the gap in r²SCAN+rVV10 was typically 35 to 45% narrower than by G₀W₀ in our tests."], "values": {"sites": {"Sn": {"Vzz_1e21_V_per_m2": -26.7, "asymmetry": 0.07}, "H1": {"Vzz_1e21_V_per_m2": 2.75, "asymmetry": 0.05, "isotope": "2H", "quadrupole_coupling_size_MHz": 0.19, "highest_NQR_line_MHz": 0.145}, "H2": {"Vzz_1e21_V_per_m2": 2.73, "asymmetry": 0.03, "isotope": "2H", "quadrupole_coupling_size_MHz": 0.189, "highest_NQR_line_MHz": 0.143}, "H3": {"Vzz_1e21_V_per_m2": 2.73, "asymmetry": 0.04, "isotope": "2H", "quadrupole_coupling_size_MHz": 0.189, "highest_NQR_line_MHz": 0.144}, "H4": {"Vzz_1e21_V_per_m2": 2.7, "asymmetry": 0.04, "isotope": "2H", "quadrupole_coupling_size_MHz": 0.187, "highest_NQR_line_MHz": 0.142}, "H5": {"Vzz_1e21_V_per_m2": 2.77, "asymmetry": 0.03, "isotope": "2H", "quadrupole_coupling_size_MHz": 0.191, "highest_NQR_line_MHz": 0.145}, "H6": {"Vzz_1e21_V_per_m2": 2.69, "asymmetry": 0.03, "isotope": "2H", "quadrupole_coupling_size_MHz": 0.186, "highest_NQR_line_MHz": 0.141}, "C1": {"Vzz_1e21_V_per_m2": 2.53, "asymmetry": 0.14}, "C2": {"Vzz_1e21_V_per_m2": 2.38, "asymmetry": 0.15}, "O": {"Vzz_1e21_V_per_m2": 16.9, "asymmetry": 0.19, "Vzz_axis": "towards a neighbouring S", "isotope": "17O", "quadrupole_coupling_size_MHz": 10.5, "highest_NQR_line_MHz": 3.11}, "S": {"Vzz_1e21_V_per_m2": -20.9, "asymmetry": 0.45, "isotope": "33S", "quadrupole_coupling_size_MHz": 35.0, "highest_NQR_line_MHz": 18.1}, "F1": {"Vzz_1e21_V_per_m2": 6.53, "asymmetry": 0.62}, "F2": {"Vzz_1e21_V_per_m2": 8.11, "asymmetry": 0.32}}}, "structure": {"cell": {"a": 5.536, "b": 7.683, "c": 7.774, "alpha": 72.17, "beta": 72.99, "gamma": 74.97}, "sites": [["Sn", "2i", 0.1839, 0.4551, 0.1678], ["H", "2i", 0.1396, 0.7804, 0.4736], ["H", "2i", 0.1827, 0.1603, 0.8711], ["H", "2i", 0.2151, 0.9178, 0.8887], ["H", "2i", 0.2178, 0.0814, 0.6664], ["H", "2i", 0.44, 0.6581, 0.3651], ["H", "2i", 0.4288, 0.7789, 0.5347], ["C", "2i", 0.2675, 0.0489, 0.8], ["C", "2i", 0.3458, 0.7771, 0.4243], ["O", "2i", 0.2834, 0.142, 0.3364], ["S", "2i", 0.3914, 0.9815, 0.2398], ["F", "2i", 0.0672, 0.6579, 0.9136], ["F", "2i", 0.4604, 0.3488, 0.9678]], "relaxed_in": "r²SCAN+rVV10", "starting_structure": "a measured one from the Crystallography Open Database"}, "ground_state": {"method": "r²SCAN+rVV10", "program": "dft", "energy_above_hull_meV_per_atom": 150, "magnetic_order": "none"}, "notes_on_the_results": {"notes": ["By Löwdin's projections, O's p orbital along the axis of Vzz holds 1.35 electrons, and the two across it 1.81 each on average. These counts move charge from anions to cations, so they compare only between sites with like neighbours, and to about 0.03 electron. In our tests such counts followed large changes of a gradient, but not always those of about 10%."]}, "run_times": {"this_property": ["r²SCAN+rVV10 single point with electric field gradients (26 atoms, 140 k-points): 16 s on 16 vCPUs (Intel Xeon).", "r²SCAN+rVV10 single point (26 atoms, 140 k-points): 18 s on 16 vCPUs (Intel Xeon).", "Together these used 9.1 vCPU-minutes."]}}